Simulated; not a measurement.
{"film": "amorphous Ga–Zn oxide (Ga:Zn = 2:1)", "defect": "a proton", "series": "Protons in whole cells of amorphous In–Ga–Zn oxides, from film to film", "method": "Plane-wave PAW DFT in our DFT code, at the one k-point (¼, ¼, ¼) and at the film's own fixed lattice. r²SCAN found the structures, with the middle of a smooth cutoff at 330 eV in the searches and then at 540 eV. HSE06, DD-PBE0 and HISS are single points at those structures, at 510 eV. DD-PBE0 has 1/ε∞ = 0.313 of exact exchange, by the film's calculated ε∞, and HISS is a double range-separated hybrid. An even number of electrons was relaxed without spin, and then tested for a lower magnetic state in r²SCAN, but not in the hybrids. \"HSE06, relaxed\" has each structure converged again in HSE06. The search alone was at the k-point (½, ½, ½). A site is named by the metals about its O in the perfect film. The proton was relaxed from three starts on every O, and from more on the lower ones, with no anneal of the film. The hydride was relaxed in holes throughout the cell, and again about the lowest. A minimum or a hop wasn't kept if its atoms that move over 0.5 Å are 20 or more, and form a chain across the cell, and so join their own images. A glass can relax for good when it's disturbed. So at low or limiting minima the defect was undone and the film relaxed, and any gain of over 0.05 eV was added back there, and at each minimum that is nearer to that film than to the first. That test can miss a gain, so a low site may still owe some of its depth to one. It can also find a gain that a form hadn't taken, which puts that form too high. H⁻ was also searched at a few single sites of the same cell, at (¼, ¼, ¼) and with its hops. The lowest of those forms count too where, after tests for a chain and for a gain, they lie clearly under the others in r²SCAN or in a hybrid's single point. At −1, H was also searched throughout the cell as a hydroxyl beside two electrons that metals trap, mostly by drawing two metals together as the O between them made way. That search was at (¼, ¼, ¼), and passed over any form whose undoing left the glass itself lower. Each such form has its own correction for images. It had no hops, so how fast it arises is unknown. Hops between those minima were then tried in rounds, the likeliest to carry the flow first, by nudged elastic bands or from guessed saddles, and each saddle was converged and relaxed down both sides. It gets the lesser of their gains, and lies no lower than either. A converged elastic band also joins its own ends, at its top, and a low one that failed to was run longer, with twice the images. A band can step over a narrow saddle or a gain, or pass through a minimum or a hop that spans the cell, and so may join its ends too low. The search paired only minima whose O lie within 3.5 Å in the perfect film, and tried at most two hops between two O. But the film can shift two O together, so a last stage also allowed pairs whose O lie further apart, and any hop that was guessed to be low. It tried those that were likely to lower the way across, in up to six rounds. The long-range barrier is the top of the lowest way that was found from a site to its own periodic image, over the cell's lowest site, without the zero-point energy. The diffusivity D is that of one defect in equilibrium on the whole periodic network, as the mean of three axes. The search aims at the lowest way in any direction, so D is often that of one channel, which repeats from cell to cell. Rates are from harmonic transition-state theory with quantum modes and no thermal expansion, times Skodje and Truhlar's tunnelling factor for a parabolic barrier. A prefactor is one saddle's rate divided by exp(−barrier/kT), so it includes the zero-point energy, which the barrier leaves out. Every method's rate has r²SCAN's prefactor, in which any other mode within 15 cm⁻¹ of zero counts as 15. The modes are the whole cell's, at the search's settings. A site's share of the time includes its vibrations' free energy, and a rate from the lowest site counts only for that site's share. Only the sites and saddles that matter most were converged at 540 eV, and have their own hybrids and modes. The rest keep the search's energies, moved as those moved on average, though a hybrid can reorder them by a few tenths of an eV. A linear fit of ours, of the hybrids' energies to interatomic distances, then picked any further minima of charge +1 that a hybrid might put under the lowest, and up to three of those were converged too. One was passed over if it lay in another relaxed film, or if its own or a neighbour's undoing showed a gain in r²SCAN, or by that fit one of over half its depth in a hybrid. No value is the fit's. It also picked saddles to converge, where their assumed heights made a hybrid's way across seem too low or too high. A step's free energy is never taken as lower than that of either end. Where unconverged minima more than halved D in that way, the weightiest were converged too. A missed hop would make D too low, and a missed deeper site too high. A real film also has rarer and deeper sites than one cell, and other defects that trap, so fewer defects should move more slowly there. A formation energy has the Fermi level at the same method's conduction edge, with the atoms at rest, counts O from ½O₂ and H from ½H₂, and has Kumagai and Oba's correction for a charge's images, as the mean over the cell's converged structures at that charge. The level is the Fermi level at which the lowest forms that were found at the two charges tie, wherever they lie in the cell. It's counted from that edge, so one in the gap is negative. D at the edge is for the Fermi level at the conduction edge, if the proton freely becomes the cell's lowest hydride or, where that was searched, its lowest hydroxyl beside two trapped electrons, which are assumed not to move. It counts H's own three modes in each. A hydride can in fact hop, which may raise it by several decades where the (+1/−1) level is in the gap, while a lower form at −1 would lower it. In, Ga and Zn count as bonded to O within 2.65, 2.35 and 2.5 Å, and to H within 2.45, 2.2 and 2.25. A bond to O is broken or made if it passes that by 0.15 Å on both sides.", "film's_making": "The film is modelled by 8 cubic, periodic and stoichiometric cells of 168 atoms, with no surface and no hydrogen of their own. A learned potential cooled each from a melt, at 10 K/ps from 1,900 to 700 K, at no pressure. r²SCAN relaxed the cells to zero pressure, though a cube keeps a shear stress of about 1 GPa, and aged them: it put a vacancy (neutral, and +2) or a proton at each O, or a hydride beside each metal atom, relaxed, undid that and relaxed again, and kept any form that was over 0.04 eV lower with no O–O or metal–metal bond. A wider search can still find lower ones. A sputtered or ALD film isn't made so, and its structure may differ.", "known_errors": "In six cells of different compositions, r²SCAN's search went on with more starts at every O and about 70% more hops, but within its limits on which minima it pairs. That moved the barrier by at most 0.04 eV (3%), and D at 300 °C by at most 0.4 of a decade. An anneal by a learned potential, of 32 ps at up to 900 K, then led to a deeper site in two, by 0.12 and 0.18 eV (9 and 15% of the barrier, and about a decade in D), or in all six, by up to 0.5, if changes that span the cell count. In 14 cells the lowest site and the two weightiest saddles were converged again in a cell eight times as large, in r²SCAN at the lower cutoff and with no new search. The heights of 27 saddles moved by 0.12 eV (root mean square; 9% of the mean barrier), and by up to 0.3, while 1 didn't converge. None of those cells was of lowered density. Some of a site's depth in a hybrid may be a gain of the film's that r²SCAN lacks. The remaining tests were of single hops in such films. At the full cutoff and with opposite finite differences, 12 hops' r²SCAN prefactors moved by 0.08 of a decade (root mean square; 20%), but the harmonic approximation itself wasn't tested. At the same structures, 31 r²SCAN barriers differed in VASP by 0.05 eV (root mean square; 6%). Against the RPA at the same structures, 36 barriers of defects with H were on average 12% lower in r²SCAN, and 7 to 8% in HSE06 and DD-PBE0, while HISS's scattered by 12%. For 24 of bare vacancies, the root mean square difference was 5% in HSE06 and DD-PBE0, 10% in r²SCAN and 14% in HISS.", "lab_check": "For H⁺ in crystalline In₂O₃, HSE06's diffusivity at 450 °C was 6 times the measured one, within our bar of 30 times, but its activation energy was 44% (0.21 eV) too high, which misses our bar of 25%. In amorphous InGaZnO₄, HSE06's diffusivity (a geometric mean of eight cells) was off from four measured ones by a factor of 12 (from the logarithms' root mean square), within the bar of 30, being about 12 times too low at 100 °C and 19 times too high at 400. Its activation energy was 54% (0.44 eV) over the slope through those four, which misses the bar of 25%, and the other methods' were 46 to 68% over. The search was widened after the first comparison, in which HSE06 had a factor of 14 and 61%. The four are from one study, by way of a later paper's figure, of films rich in H whose ratio we took to be 1:1:1, and don't lie on one line: deuterium's slope up to 200 °C is 0.89 eV, and H's from 300 °C is 1.29. In crystalline ZnO, where we set no bar as measured slopes disagree, HSE06's diffusivity at 300 °C was about 85 times two measured ones, which traps may lower. Models of films' anneals and transistors' drift that were built on like calculations have missed their tests against measurements.", "cell": {"name": "cell 4", "atoms": "Ga48 Zn24 O96", "film's_density_g/cm³": 5.08, "defects_per_cm³": "5e+20"}, "search": "432 relaxations and 362 tried hops (2 of them in the last stage) gave 341 minima and 276 saddles that were kept. Of those, 5 sites and 10 tops were converged at 540 eV and kept, which in r²SCAN at 300 °C have 99% of the defect's time and 74% of the resistance. The main ones are given.", "lowest_sites": [{"site": "O 136 (GaZn2)", "hydrogen": [{"nearest_O_Å": 1.012, "next_O_Å": 1.53, "between_those_O_Å": 2.54, "nearest_O's_metals": "Ga at 1.83 Å (4 O), Zn at 1.95 Å (4 O)", "Bader_charge_e": 0.63}], "film's_change": {"furthest_move": "Zn by 0.86 Å", "move_over_0.5_Å": "2 Zn", "bonds_broken": "1 Zn–O", "bonds_made": "1 Zn–O"}, "over_the_lowest_eV": {"r²SCAN": 0.0, "HSE06": 0.0, "DD-PBE0": 0.02, "HISS": 0.22, "HSE06, relaxed": 0.0}, "share_of_the_defect's_time_in_r²SCAN": {"100 °C": "98%", "400 °C": "67%"}}, {"site": "O 91 (GaZn2)", "hydrogen": [{"nearest_O_Å": 0.971, "next_O_Å": 2.2, "between_those_O_Å": 2.84, "nearest_O's_metals": "Ga at 1.87 Å (4 O), Zn at 2.04 Å (4 O)", "Bader_charge_e": 0.61}], "film's_change": {"furthest_move": "Zn by 0.96 Å", "move_over_0.5_Å": "2 Zn", "bonds_broken": "1 Zn–O", "bonds_made": "2 Zn–O"}, "over_the_lowest_eV": {"r²SCAN": 0.18, "HSE06": 0.17, "DD-PBE0": 0.16, "HISS": 0.34, "HSE06, relaxed": 0.13}, "share_of_the_defect's_time_in_r²SCAN": {"100 °C": "1%", "400 °C": "14%"}}, {"site": "O 95 (GaZn3)", "hydrogen": [{"nearest_O_Å": 1.0, "next_O_Å": 1.59, "between_those_O_Å": 2.59, "nearest_O's_metals": "Zn at 1.89 Å (4 O), Zn at 1.89 Å (4 O)", "Bader_charge_e": 0.62}], "film's_change": {"furthest_move": "Ga by 1.40 Å", "move_over_0.5_Å": "2 Ga, 5 O and 2 Zn", "bonds_broken": "1 Ga–O and 3 Zn–O", "bonds_made": "1 Ga–O and 2 Zn–O"}, "over_the_lowest_eV": {"r²SCAN": 0.27, "HSE06": 0.11, "DD-PBE0": 0.0, "HISS": 0.0, "HSE06, relaxed": 0.11}, "share_of_the_defect's_time_in_r²SCAN": {"100 °C": "0%", "400 °C": "0%"}}], "lowest_way_across_in_r²SCAN": {"steps": 20, "sites": "O 101 (GaZn2), O 141 (Ga2Zn), O 148 (Ga2Zn), O 159 (Ga2Zn), O 150 (Ga3), O 85 (Ga2Zn), O 83 (Ga3), O 90 (Ga2), O 160 (Ga2Zn), O 101 (GaZn2)"}, "limiting_steps": [{"step": "the proton turns on its O", "top": "a saddle", "sites": ["Ga2Zn"], "H_moves_Å": 1.73, "film's_change": {"furthest_move": "O by 0.55 Å", "move_over_0.5_Å": "1 O"}, "hydrogen": [{"nearest_O_Å": 0.971, "next_O_Å": 2.05, "between_those_O_Å": 2.71, "nearest_O's_metals": "Ga at 1.86 Å (4 O), Ga at 1.91 Å (4 O)", "Bader_charge_e": 0.6}], "atoms_within_3.5_Å_of_the_moving_H_xyz": "H 0.00 0.00 0.00; O -0.61 -0.75 0.05; O 0.48 0.98 -1.73; O 1.44 0.54 1.38; Zn -0.60 2.05 -0.38; Ga 0.38 -2.18 -0.63; Ga -2.21 -0.33 0.99; O -1.82 1.48 1.08; Ga 2.72 -0.18 0.28; O 2.17 -1.83 -0.48; Ga 0.77 0.00 3.08; O 0.65 3.17 0.54; O -1.10 -0.19 3.13; O -1.91 2.14 -1.82", "imaginary_wavenumber_cm⁻¹": 485, "over_the_lowest_site_eV": {"r²SCAN": 1.39, "HSE06": 1.44, "DD-PBE0": 1.47, "HISS": 1.67, "HSE06, relaxed": 1.44}, "prefactor_from_r²SCAN's_lowest_site_THz": {"100 °C": 110.0, "200 °C": 120.0, "300 °C": 130.0, "400 °C": 140.0}, "share_of_the_network's_resistance_in_r²SCAN": {"100 °C": "22%", "400 °C": "6%"}, "sets_the_barrier_in": ["HSE06", "DD-PBE0", "HSE06, relaxed"]}, {"step": "the proton turns on its O", "top": "a saddle", "sites": ["Ga3"], "H_moves_Å": 1.55, "film's_change": {"furthest_move": "Ga by 1.33 Å", "move_over_0.5_Å": "1 Ga, 1 Zn and 4 O", "bonds_broken": "1 Ga–O and 2 Zn–O", "bonds_made": "1 Ga–O and 1 Zn–O"}, "hydrogen": [{"nearest_O_Å": 0.988, "next_O_Å": 1.93, "between_those_O_Å": 2.88, "nearest_O's_metals": "Ga at 1.85 Å (4 O), Ga at 1.93 Å (4 O)", "Bader_charge_e": 0.63}], "atoms_within_3.5_Å_of_the_moving_H_xyz": "H 0.00 0.00 0.00; O -0.93 -0.30 0.13; O 1.58 1.10 0.18; Ga -2.07 1.14 -0.05; Ga -1.40 -2.17 0.06; Ga 1.53 0.87 1.98; O -1.24 1.67 -1.81; Ga 2.52 0.27 -1.11; O 2.20 -1.55 -0.76; O -0.13 0.98 2.69; Zn -1.12 -0.73 2.67; O -0.48 -2.60 -1.46; Ga 0.01 1.02 -2.98; O 2.05 -0.92 2.26; O -0.81 -2.54 1.74; O 1.78 0.60 -2.76; O -1.68 2.86 0.41; Ga 1.32 -2.57 -1.94", "imaginary_wavenumber_cm⁻¹": 97, "over_the_lowest_site_eV": {"r²SCAN": 1.33, "HSE06": 1.36, "DD-PBE0": 1.42, "HISS": 1.67, "HSE06, relaxed": 1.36}, "prefactor_from_r²SCAN's_lowest_site_THz": {"100 °C": 67.0, "200 °C": 70.0, "300 °C": 73.0, "400 °C": 76.0}, "share_of_the_network's_resistance_in_r²SCAN": {"100 °C": "19%", "400 °C": "12%"}}, {"step": "the proton turns on its O", "top": "a saddle", "sites": ["Ga2Zn"], "H_moves_Å": 2.42, "film's_change": {"furthest_move": "O by 0.47 Å", "bonds_broken": "1 Zn–O"}, "hydrogen": [{"nearest_O_Å": 0.96, "next_O_Å": 2.47, "between_those_O_Å": 2.94, "nearest_O's_metals": "Ga at 1.84 Å (4 O), Zn at 2.04 Å (5 O)", "Bader_charge_e": 0.56}], "atoms_within_3.5_Å_of_the_moving_H_xyz": "H 0.00 0.00 0.00; O 0.55 -0.60 -0.51; Ga 1.10 0.81 1.85; Ga -0.51 -1.47 -1.74; O -0.01 -0.68 2.37; O -0.06 2.10 1.36; Ga -0.57 2.63 -0.34; O 0.29 2.02 -1.83; Zn 2.55 -0.88 -0.74; O 2.77 0.44 1.02; O -1.76 -0.46 -2.60; O -0.68 -3.03 -0.88; Zn -3.15 0.72 0.44; O -2.36 2.25 -0.38; O 2.40 0.24 -2.48; Zn -1.05 1.30 -3.07", "imaginary_wavenumber_cm⁻¹": 594, "over_the_lowest_site_eV": {"r²SCAN": 1.56, "HSE06": 1.56, "DD-PBE0": 1.56, "HISS": 1.76, "HSE06, relaxed": 1.56}, "prefactor_from_r²SCAN's_lowest_site_THz": {"100 °C": 180.0, "200 °C": 210.0, "300 °C": 240.0, "400 °C": 260.0}, "share_of_the_network's_resistance_in_r²SCAN": {"100 °C": "1%", "400 °C": "16%"}}, {"step": "the proton moves to another O", "top": "a saddle", "sites": ["Ga2Zn", "Ga2Zn"], "H_moves_Å": 1.49, "film's_change": {"furthest_move": "Zn by 1.21 Å", "move_over_0.5_Å": "1 Zn and 1 O", "bonds_broken": "1 Zn–O", "bonds_made": "1 Zn–O"}, "hydrogen": [{"nearest_O_Å": 1.218, "next_O_Å": 1.23, "between_those_O_Å": 2.41, "nearest_O's_metals": "Ga at 1.85 Å (4 O), Ga at 1.94 Å (4 O), Zn at 2.29 Å (5 O)", "Bader_charge_e": 0.62}], "atoms_within_3.5_Å_of_the_moving_H_xyz": "H 0.00 0.00 0.00; O 0.58 1.02 -0.32; O -0.40 -1.16 -0.04; Zn 1.87 -0.87 -0.45; Ga 0.28 0.85 -2.22; Ga -1.90 -1.07 -1.07; O -1.61 0.61 -1.82; O 1.70 -1.43 1.37; Ga 0.71 2.44 0.86; Ga 0.03 -2.28 1.44; O -2.26 1.05 1.06; O 1.31 -0.62 -2.32; Ga -2.28 1.95 -0.53; Ga -2.69 -0.69 1.66; O 2.11 1.70 2.00; O -1.47 -1.84 2.42", "imaginary_wavenumber_cm⁻¹": 832, "over_the_lowest_site_eV": {"r²SCAN": 1.41, "HSE06": 1.44, "DD-PBE0": 1.46, "HISS": 1.73, "HSE06, relaxed": 1.44}, "prefactor_from_r²SCAN's_lowest_site_THz": {"100 °C": 410.0, "200 °C": 210.0, "300 °C": 140.0, "400 °C": 100.0}, "share_of_the_network's_resistance_in_r²SCAN": {"100 °C": "6%", "400 °C": "7%"}, "sets_the_barrier_in": ["HISS"]}, {"step": "the proton moves to another O", "top": "a saddle", "sites": ["Ga2Zn", "GaZn2"], "H_moves_Å": 1.65, "film's_change": {"furthest_move": "Zn by 1.14 Å", "move_over_0.5_Å": "1 Zn", "bonds_made": "1 Zn–O"}, "hydrogen": [{"nearest_O_Å": 1.196, "next_O_Å": 1.26, "between_those_O_Å": 2.42, "nearest_O's_metals": "Ga at 1.86 Å (4 O), Ga at 1.87 Å (4 O)", "Bader_charge_e": 0.62}], "atoms_within_3.5_Å_of_the_moving_H_xyz": "H 0.00 0.00 0.00; O 0.88 0.18 -0.79; O -0.96 -0.52 0.63; Zn -1.71 -0.33 -1.24; Ga 2.05 -0.99 0.08; O 1.70 -0.60 1.85; Zn -0.53 -2.57 0.62; Ga -1.76 0.07 2.22; Ga 1.15 1.36 -2.21; O 1.27 -2.62 -0.13; O -1.96 1.46 -1.76; O -1.44 -2.02 -1.94; O 0.69 2.92 -1.23; O 1.58 2.34 1.67; Ga -1.20 3.02 -1.08", "imaginary_wavenumber_cm⁻¹": 886, "over_the_lowest_site_eV": {"r²SCAN": 1.39, "HSE06": 1.45, "DD-PBE0": 1.52, "HISS": 1.79, "HSE06, relaxed": 1.44}, "prefactor_from_r²SCAN's_lowest_site_THz": {"100 °C": 8500.0, "200 °C": 4600.0, "300 °C": 3100.0, "400 °C": 2400.0}, "share_of_the_network's_resistance_in_r²SCAN": {"100 °C": "2%", "400 °C": "3%"}, "sets_the_barrier_in": ["r²SCAN"]}], "long-range_barrier_eV": {"r²SCAN": 1.39, "HSE06": 1.44, "DD-PBE0": 1.47, "HISS": 1.73, "HSE06, relaxed": 1.44}, "its_range_across_methods": {"eV": 0.34, "percent_of_their_mean": 23}, "that_barrier_plus_the_lowest_site's_formation_energy_eV": {"r²SCAN": 0.62, "HSE06": 0.93, "DD-PBE0": 1.5, "HISS": 1.4, "HSE06, relaxed": 0.96}, "level_(+1/−1)_between_the_lowest_forms,_with_H⁻_alone_at_−1,_from_the_conduction_edge_eV": {"r²SCAN": 0.5, "HSE06": 0.27, "DD-PBE0": -0.34, "HISS": -0.11, "HSE06, relaxed": 0.24}, "that_level_with_the_lower_of_H⁻_and_a_hydroxyl_beside_two_trapped_electrons_eV": {"r²SCAN": 0.33, "HSE06": 0.04, "DD-PBE0": -0.54, "HISS": -0.29, "HSE06, relaxed": 0.01}, "methods_agree_on_that_one's_sign": false, "diffusivity": {"100 °C": {"log10_of_D_in_cm²/s": {"r²SCAN": -18.9, "HSE06": -19.6, "DD-PBE0": -19.9, "HISS": -22.1, "HSE06, relaxed": -19.6}, "range_in_decades": 3.2, "log10_of_D_at_the_edge": {"r²SCAN": -18.9, "HSE06": -19.6, "HSE06, relaxed": -19.6}, "proton's_over_deuteron's_in_r²SCAN": 1.6}, "200 °C": {"log10_of_D_in_cm²/s": {"r²SCAN": -15.0, "HSE06": -15.4, "DD-PBE0": -15.8, "HISS": -17.6, "HSE06, relaxed": -15.5}, "range_in_decades": 2.6, "log10_of_D_at_the_edge": {"r²SCAN": -15.0, "HSE06": -15.5, "HSE06, relaxed": -15.6}, "proton's_over_deuteron's_in_r²SCAN": 1.5}, "300 °C": {"log10_of_D_in_cm²/s": {"r²SCAN": -12.5, "DD-PBE0": -13.2, "HISS": -14.6}, "range_in_decades": 2.1, "log10_of_D_at_the_edge": {"r²SCAN": -12.5}, "proton's_over_deuteron's_in_r²SCAN": 1.4}, "400 °C": {"log10_of_D_in_cm²/s": {"r²SCAN": -10.7, "HSE06": -11.0, "DD-PBE0": -11.3, "HISS": -12.5, "HSE06, relaxed": -11.1}, "range_in_decades": 1.8, "log10_of_D_at_the_edge": {"r²SCAN": -10.7, "HSE06": -11.0, "DD-PBE0": -18.5, "HISS": -16.5, "HSE06, relaxed": -11.1}, "proton's_over_deuteron's_in_r²SCAN": 1.4}}, "Arrhenius_fit_of_D": {"activation_energy_eV": {"r²SCAN": 1.37, "HSE06": 1.43, "DD-PBE0": 1.43, "HISS": 1.61, "HSE06, relaxed": 1.41}, "log10_of_D0_in_cm²/s": {"r²SCAN": -0.5, "HSE06": -0.3, "DD-PBE0": -0.6, "HISS": -0.4, "HSE06, relaxed": -0.4}}, "notes": ["The defect was undone at 58 minima of charge +1, and the film gained under 0.05 eV at each.", "At 1 of the converged sites and tops the run in relaxed HSE06 failed or moved away, so the HSE06 single point stands in, plus the others' mean change on relaxing."], "run_times": ["rough r²SCAN relaxations of a search, in our DFT code, 64 runs (168 atoms): 7 to 21 s each on one H200.", "rough r²SCAN searches for saddles, from guesses or nudged elastic bands, with their descents, in our DFT code, 119 runs (169 atoms): 24 to 157 s each on one H200.", "rough r²SCAN searches for saddles, from guesses or nudged elastic bands, with their descents, in our DFT code (169 atoms): 61 s on one H100.", "rough r²SCAN nudged elastic bands with twice the images, and their saddles and descents, in our DFT code, 2 runs (169 atoms): 29 to 48 s each on one H200.", "rough r²SCAN searches for saddles, from guesses or nudged elastic bands, with their descents, in our DFT code, 2 runs (169 atoms): 149 to 345 s each on 8 vCPUs (Intel Xeon).", "r²SCAN relaxation and single point, in our DFT code, 5 runs (169 atoms): 11 to 15 s each on one H200.", "single points in HSE06, DD-PBE0, HISS, with the search for lower states, in our DFT code, 14 runs (169 atoms): 35 to 50 s each on one H200.", "HSE06 relaxation and single point, in our DFT code, 5 runs (169 atoms): 20 to 22 s each on one H200.", "the whole cell's rough r²SCAN force constants, by finite differences, in our DFT code, 15 runs (169 atoms): 104 to 170 s each on one H200.", "r²SCAN saddle search and single point, in our DFT code, 10 runs (169 atoms): 12 to 15 s each on one H200.", "HSE06 saddle search and single point, in our DFT code, 10 runs (169 atoms): 24 to 29 s each on one H200.", "single points in HSE06, DD-PBE0, HISS, with the search for lower states, in our DFT code (169 atoms): 37 s on one H100.", "the molecule H₂ in each method, in our DFT code (2 atoms): 56 s on one H200."]}